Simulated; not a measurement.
{"formula": "Ba2ZnSb2", "space_group": "Ibam", "property": "point defect", "of": {"defect": "C on Sb's site"}, "method": {"name": "r²SCAN+rVV10 supercell at one k-point, searched from several starting structures in PBEsol, corrected for its size, and set against HSE06's band edges", "program": "VASP 6.6.1, with our DFT code for the band edges and the permittivity, and pydefect 0.10.1 for the correction", "known_error": "Twenty-four acceptors' levels were 0.26 eV from measured ones on average, and mostly too deep; formation energies were 0.5 eV off for Schottky and Frenkel pairs, nearly all in halides, and a like calculation of neutral oxygen vacancies was 0.8 eV off."}, "notes": ["Charges from +3 to −1 were calculated, in a supercell of 50 atoms whose images lie 13.1 Å apart. There, at one mean-value k-point, away from Γ, VASP relaxed 16 defect structures with PBEsol, and then, with r²SCAN+rVV10, the best at each charge that the defect held. A relaxation stops, often at its first step in the second functional, once it is predicted to gain under 4 meV more in the first or 8 meV in the second, and that gain is counted. One that runs out of steps may have up to 50 meV left. The size correction (after Kumagai and Oba) uses a static permittivity of 16 to 23 by axis.", "The remaining notes are on the crystal's structure and ground state.", "Without spin–orbit coupling, a narrow gap in r²SCAN+rVV10 of a compound of Sb, Te, Hg or Tl can be too wide as well as too narrow.", "With spin–orbit coupling a gap in r²SCAN+rVV10 is usually too narrow, so it needn't be nearer the real one than the gap without."], "caution": "Some of these results are doubtful; see the notes after them.", "structure": {"cell": {"a": 7.197, "b": 14.161, "c": 6.966}, "sites": [["Ba", "8j", 0.2038, 0.3632, 0], ["Zn", "4a", 0, 0, 0.25], ["Sb", "8j", 0.2054, 0.1104, 0]], "relaxed_in": "r²SCAN+rVV10", "starting_structure": "a measured one from the Crystallography Open Database"}, "values": {"host_band_gap_eV": 0.8, "stable_charges": [1, -1], "further_charges_may_be_stable": true, "transition_levels": [{"charges": "+1/-1", "above_valence_band_eV": 0.34, "below_conduction_band_eV": 0.46}], "formation_energy_with_fermi_level_at_valence_band_top_eV": {"+1": 3.56, "-1": 4.24}, "formation_energy_with_fermi_level_in_mid_gap_eV": 3.84, "growth_for_these_energies": {"favours_the_defect": "most", "chemical_potentials_from_elements_at_0_K_eV": {"C": 0.0, "Sb": -1.27}, "in_equilibrium_with": ["elemental C", "solid Ba₅Sb₄ from the Materials Project", "solid BaZn₁₃ from the Materials Project"]}}, "ground_state": {"method": "r²SCAN+rVV10", "program": "our DFT code", "energy_above_hull_meV_per_atom": 0, "magnetic_order": "none"}, "notes_on_the_results": {"notes": ["Aligned by the mean electrostatic potential, HSE06's valence-band top lies 0.15 eV below r²SCAN+rVV10's, and its conduction-band bottom 0.16 eV above r²SCAN+rVV10's, whose gap is 0.48 eV with the supercell's settings. These values leave out spin–orbit coupling, which narrows the ground state's gap by 0.20 eV. Unless it is said below, a deep level stays put while those edges move, so its depth changes by that edge's shift.", "The level (+1/−1) takes more than one electron at once, but there the charge 0 lies 0.08 eV higher with its hole self-trapped (and its self-interaction taken out), so near that a negative U isn't shown. It isn't clear whether one of its orbitals shifts with a band edge from r²SCAN to HSE06, which leaves its level (+2/+1) unsettled.", "At a charge of −1, it has 2 Zn at 1.99 to 2.08 Å and 3 Ba at 2.98 to 3.09 Å, where Sb had 2 Zn at 2.77 Å and 6 Ba at 3.56 to 3.63 Å (of which 3 Ba are now 3.80 to 4.19 Å away), and lies 0.6 Å off the site, and one Zn atom has moved 1.0 Å towards the defect's site. At a charge of +1, it has 2 Zn at 1.91 Å, 1 Sb at 2.26 Å and 2 Ba at 2.76 to 2.83 Å, where Sb had 2 Zn at 2.77 Å and 6 Ba at 3.56 to 3.63 Å (of which 4 Ba are now 4.73 to 5.56 Å away), and lies 2.1 Å off the site. At a charge of +2, with one unpaired electron and 62% of the atoms' spin on one C, it has 2 Zn at 1.95 Å, 1 Sb at 2.16 Å and 2 Ba at 2.83 to 2.86 Å, where Sb had 2 Zn at 2.77 Å and 6 Ba at 3.56 to 3.63 Å (of which 4 Ba are now 4.92 to 5.78 Å away), and lies 2.4 Å off the site.", "The following capture's numbers are only for information, and aren't settled, since one of its two states is never stable. At a charge of 0 the defect can capture an electron from the conduction-band bottom, which frees 0.54 eV. The atoms then move, by 7.4 amu^½ Å in mass-weighted distance, and give 0.27 eV to phonons, so the emission peaks at 0.26 eV. Of that relaxation, 0.07 eV is the correction for the cell's size, mostly for the ions' polarisation beyond it. The motion and its forces are only those within the cell. By the forces that set off that motion, the phonons' mean energy is 15 meV, and so the Huang–Rhys factor is 18. That makes the band 0.15 eV wide at half its height in the cold, and 0.28 eV at 300 K. The two states' parabolas cross 0.06 eV up, which is the classical barrier to capture without light. Any error in HSE06's gap passes into these energies. This capture is at the level (0/−1), 0.26 eV above the valence-band top and 0.54 eV below the conduction-band bottom. That isn't among the levels above, since the state at a charge of 0 misses being stable by 0.08 eV where it comes nearest. In that state the hole traps itself. 42% of its orbital is on one C. The C's 2 bonds to Zn, of 1.99 to 2.08 Å, lengthen by between 0.02 and 0.09 Å, and its 3 bonds to Ba, of 2.98 to 3.09 Å, lengthen by between 0.22 and 0.44 Å. The C moves 0.41 Å relative to those neighbours.", "The energy at a charge of +2 turns on whether one of its orbitals shifts with a band edge from r²SCAN to HSE06, so neither that nor its levels are settled. Whether a charge more positive than +1 is stable isn't known, since that turns on an energy that this method can't give.", "These numbers aren't settled, and are only for information. With the Fermi level at the valence-band top, the formation energy came out at 4.47 eV at a charge of +3 and 3.54 eV at +2. Counted from the valence-band top, the runs put the level (+2/+1) at 0.03 eV.", "With the Fermi level at the valence-band top, the formation energy is 3.98 eV at a charge of 0. By these runs that charge is never stable.", "At a charge of +1 and +2 it has moved so far that it is really an interstitial beside a vacancy. Only the nearest neighbours are listed, so longer bonds may be left out."]}, "run_times": {"this_property": ["Our DFT code, r²SCAN single point, 2 runs (10 atoms): 12 s (32 k-points) and 15 s (128 k-points) on 4 vCPUs (AMD EPYC).", "Our DFT code, r²SCAN single point with band energies (10 atoms, 72 k-points, bands at 80 k-points): 10 s on 16 vCPUs (AMD EPYC).", "Our DFT code, r²SCAN single point with band energies, 2 runs (10 atoms): 9 s (48 k-points, bands at 4 k-points) and 18 s (72 k-points, bands at 22 k-points) on 4 vCPUs.", "Our DFT code, HSE06 single point with band energies (10 atoms, 48 k-points, bands at 2 k-points): 3.6 min on 16 vCPUs (AMD EPYC).", "Our DFT code, r²SCAN DFPT Γ-point phonons, permittivity and Born charges with their ground state (10 atoms, 128 k-points, further k-points of its own for the field's response): 8.3 min on 4 vCPUs (Intel Xeon 6975P-C).", "pydefect, finite-size charge corrections, 25 runs: 2 to 4 s each on 4 vCPUs (AMD EPYC), summing to 75 s.", "Its runs, timed or not, include those on the perfect crystal, and any on an element, but not those behind its hull of competing phases."]}}